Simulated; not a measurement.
{"formula": "CeOs2Si2", "space_group": "I4/mmm", "property": "magnetic moments under pressure", "method": {"name": "r²SCAN, from cells of slightly less and more volume with the shape and atoms relaxed, at 0 K", "program": "dft", "known_error": "In our tests of r²SCAN on three strongly magnetic metals, the net moment's fall with pressure was within 12% of the measured one in two of them, but three times too small in YFe₂, and in 29 crystals whose d ln m/d ln V was 1 or more, another meta-GGA found no magnetic order in half, and typically differed by a factor of two in the rest."}, "notes": ["The values leave out spin–orbit coupling.", "The remaining notes are on the crystal's structure and ground state.", "r²SCAN leaves the 4f electron of trivalent Ce at the Fermi level, which can make an insulator a metal. A partly filled 4f shell has several states in r²SCAN, and a calculation can end in one that is up to 0.1 eV per atom above the lowest.", "r²SCAN can give a metal moments that are too large, or that the real one lacks, and can choose the wrong order."], "structure": {"cell": {"a": 4.204, "c": 9.755}, "sites": [["Ce", "2a", 0, 0, 0], ["Os", "4d", 0, 0.5, 0.25], ["Si", "4e", 0, 0, 0.367]], "relaxed_in": "r²SCAN", "starting_structure": "a calculated one from the Materials Project"}, "values": {"log_moment_slope_with_log_volume": 1.07, "hydrostatic_bulk_modulus_GPa": 152}, "ground_state": {"method": "r²SCAN", "program": "dft", "energy_above_hull_meV_per_atom": 0, "magnetic_order": "ferromagnetic"}, "notes_on_the_results": {"notes": ["With 2% less and more volume (steps of 0.02 in ln V), and the shape and atoms relaxed, in the same magnetic order, the pressure changes by +3.23 and −2.86 GPa, which is a bulk modulus of 152 GPa. Each 1% of volume changes a by 0.29% and c by 0.42%.", "The integral of the spin density's size, which is 0.22 μB per atom, changes by −2.41% when squeezed and by +1.88% when stretched, so d ln m/d ln V is 1.07. The net moment changes by −0.016 and +0.008 μB per formula unit."]}, "run_times": {"this_property": ["r²SCAN relaxation in a fixed cell, 7 runs (5 atoms, 1,125 k-points, spin-polarised, 3 steps): 31 to 64 s each on 16 vCPUs (AMD EPYC), summing to 5.0 min."]}}